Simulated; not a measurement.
{"formula": "Ti8MoBi2", "space_group": "C2/m", "property": "electric field gradients and quadrupole couplings", "method": {"name": "r²SCAN", "program": "dft", "known_error": "In our tests on 74 crystals, none a known magnet or with a U, 83 quadrupole couplings lay typically 10% from the measured ones, but small ones can be far off, and in four salts with nearly degenerate d orbitals Fe's Mössbauer splittings were mostly 1.6 to 3 times too large."}, "notes": ["The gradients are for atoms at rest. Vzz is the tensor's principal value of largest size. A coupling is the size of eQVzz/h, for the isotope's tabulated quadrupole moment Q (Stone, IAEA, INDC(NDS)-0833, 2021, and for Bi arXiv:2503.19488). A site's number counts its element's sites in the structure's order. The gradients are calculated with harder PAW data than usual, which can change the gradients at elements other than Bi by about a tenth.", "Spin–orbit coupling is left out, which can move the gradients at and beside Bi. In our tests it moved some heavy elements' by next to nothing, and Bi's in Bi₂Se₃ by over half.", "The gradients are those of the magnetic state, whose order, uneven filling of the orbitals or slight distortion can give a site a gradient or an asymmetry that the structure's symmetry forbids. Where it makes a site's atoms differ, the largest is given. An NQR line leaves out the hyperfine field of that order, which would split it.", "The remaining notes are on the crystal's structure and ground state.", "r²SCAN can give a metal moments that are too large, or that the real one lacks, and can choose the wrong order."], "caution": "Some of these results are doubtful; see the notes after them.", "structure": {"cell": {"a": 14.575, "b": 4.77, "c": 6.293, "beta": 110.36}, "sites": [["Ti", "4i", 0.0988, 0, 0.4127], ["Ti", "4i", 0.1442, 0, 0.893], ["Ti", "4i", 0.3344, 0, 0.8327], ["Ti", "4i", 0.4954, 0, 0.2462], ["Mo", "2a", 0, 0, 0], ["Bi", "4i", 0.3086, 0, 0.3295]], "relaxed_in": "r²SCAN", "starting_structure": "a calculated one from the Alexandria database"}, "values": {"sites": {"Ti1": {"Vzz_1e21_V_per_m2": 4.65, "asymmetry": 0.37, "isotope": "49Ti", "quadrupole_coupling_size_MHz": 27.7, "highest_NQR_line_MHz": 5.86}, "Ti2": {"Vzz_1e21_V_per_m2": 1.51, "asymmetry": 0.57, "isotope": "49Ti", "quadrupole_coupling_size_MHz": 9.01, "highest_NQR_line_MHz": 1.87}, "Ti3": {"Vzz_1e21_V_per_m2": 2.24, "asymmetry": 0.54, "isotope": "49Ti", "quadrupole_coupling_size_MHz": 13.4, "highest_NQR_line_MHz": 2.77}, "Ti4": {"Vzz_1e21_V_per_m2": -3.37, "asymmetry": 0.36, "isotope": "49Ti", "quadrupole_coupling_size_MHz": 20.2, "highest_NQR_line_MHz": 4.26}, "Mo": {"Vzz_1e21_V_per_m2": -19.4, "asymmetry": 0.38, "isotope": "95Mo", "quadrupole_coupling_size_MHz": 10.3, "highest_NQR_line_MHz": 3.02}, "Bi": {"Vzz_1e21_V_per_m2": -14.2, "asymmetry": 0.36, "Vzz_axis": "along b", "isotope": "209Bi", "quadrupole_coupling_size_MHz": 145, "highest_NQR_line_MHz": 23.9}}}, "ground_state": {"method": "r²SCAN", "program": "dft", "energy_above_hull_meV_per_atom": 81, "magnetic_order": "antiferromagnetic"}, "notes_on_the_results": {"notes": ["By Löwdin's projections, Bi's p orbital along the axis of Vzz holds 1.34 electrons, and the two across it 1.29 each on average. These counts move charge from anions to cations, so they compare only between sites with like neighbours, and to about 0.03 electron. In our tests an imbalance of under 0.2 electron followed the gradient poorly.", "At Ti1, Ti2, Ti3, Ti4 and Mo, a coarser mesh of k-points may change the gradient by up to a quarter, or by 0.04 × 10²¹ V/m² where it is small."]}, "run_times": {"this_property": ["r²SCAN single point with electric field gradients, 2 runs (22 atoms, spin-polarised, 800 eV cutoff): 4.1 min (240 k-points) and 32 min (525 k-points) on 16 vCPUs (AMD EPYC).", "r²SCAN single point (22 atoms, 240 k-points, spin-polarised): 2.2 min on 16 vCPUs (AMD EPYC).", "Together these used 10 vCPU-hours."]}}